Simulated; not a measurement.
{"formula": "ScMn2", "space_group": "Cmcm", "property": "relaxed structure and ground state", "method": {"name": "RPBE", "program": "dft", "in_general": "The crystal is relaxed with density functional theory in a plane-wave PAW code, using RPBE, a GGA functional, with spin. DFT starts from a learned potential's guess (PET-MAD or PET-OMat) where that lies near the starting structure, and from the starting structure too where the guess goes far. A few collinear magnetic orders are tried wherever a moment survives, and the relaxation keeps the starting symmetry unless such an order lowers it. All this is at 0 K, for perfectly ordered crystals, without zero-point energy, spin–orbit coupling, a Hubbard U or long-range dispersion forces."}, "caution": "Some of these results are doubtful; see the notes after them.", "values": {"volume_Å3_per_atom": 15.29, "density_g_per_cm3": 5.61, "formation_energy_eV_per_atom": -0.131, "band_gap_eV": 0.0, "magnetic_order": "ferrimagnetic", "net_spin_moment_μB_per_formula_unit": 0.22, "largest_atomic_spin_moment_μB": 2.14}, "structure": {"cell": {"a": 5.174, "b": 8.625, "c": 8.222}, "sites": [["Sc", "8f", 0, 0.3318, 0.063], ["Mn", "4a", 0, 0, 0], ["Mn", "4c", 0, 0.814, 0.25], ["Mn", "8g", 0.2493, 0.0766, 0.25]], "relaxed_in": "RPBE", "starting_structure": "a calculated one from the Materials Project", "before_relaxation": {"space_group": "P6_3/mmc", "cell": {"a": 5.342, "c": 8.235}, "sites": [["Sc", "4f", "1/3", "2/3", 0.0659], ["Mn", "2a", 0, 0, 0], ["Mn", "6h", 0.829, 0.658, 0.25]]}}, "notes_on_the_results": {"notes": ["Relaxed ScMn₂: space group Cmcm, 12 atoms in the primitive cell, 15.29 Å³ per atom, 5.61 g/cm³", "The crystal began in space group P6_3/mmc with 12 atoms in the primitive cell, and lost some of that symmetry.", "Neighbours: Sc has 12 Mn at 2.86 to 3.01 Å and 4 Sc (2 at 3.08 and 2 at 3.12 Å). Mn1 has 6 Mn (4 at 2.52 and 2 at 2.61 Å) and 6 Sc (2 at 2.91 and 4 at 3.01 Å) [icosahedron]. Mn2 has 6 Mn (2 at 2.42 and 4 at 2.61 Å) and 6 Sc (2 at 2.86 and 4 at 3.01 Å) [icosahedron]. Mn3 has 6 Mn at 2.42 to 2.61 Å and 6 Sc (2 at 2.92, 2 at 2.98 and 2 at 2.99 Å) [icosahedron].", "DFT ends in this structure from the starting structure.", "Formation energy: −0.131 eV per atom, from hcp Sc (space group P6_3/mmc, ferromagnetic in RPBE, unlike the real metal) and α-Mn (space group I-43m, taken as ferrimagnetic, unlike the real metal).", "Magnetism: ferrimagnetic, with a net moment of 0.22 μB per formula unit (μ₀M = 0.055 T). Spins are opposed in all of the Mn2–Mn3 pairs at 2.42 Å and in all of the Mn1–Mn3 pairs at 2.52 Å. The moments within atomic spheres, whose radii are about 0.4 of each atom's shortest bond and so grow with it, are Mn1 −1.98, Mn3 2.14, Mn2 −1.91 μB.", "This is the lowest state found from 30 collinear starts. On the structure relaxed from parallel spins, rougher runs with fewer k-points give the states these energies in meV per Mn, by the share of Mn–Mn pairs that are opposed: 8/9 at 2.50 Å, none at 2.62 Å and none at 4.25 Å, −22; this order (2/3 at 2.50 Å, 2/3 at 2.62 Å and 2/3 at 4.25 Å), −7.5; 2/3 at 2.50 Å, 2/3 at 2.62 Å and 1/3 at 4.25 Å, −1.4; 2/3 at 2.50 Å, none at 2.62 Å and none at 4.25 Å, 0. With each relaxed and with the full k-points, this state lies 38 meV per Mn below the state that parallel spins led to. The order that is lowest in the list ends 7.4 meV per Mn above this one. Some spins of a parallel start turned over by themselves, so there is no relaxed parallel state to compare with. The list leaves out further states, from +4.5 up.", "By our own fit to the orders' energies, the Mn–Mn pairs at 2.50 Å favour opposed spins, yet this order has 1/3 of them parallel. So a non-collinear order, which this search leaves out, is likely to be lower.", "This order ends lower than in the list, after a relaxation that strains the crystal by up to 3.5% and shifts atoms by up to 0.14 Å.", "Band gap (RPBE): none, so it is a metal. The density of states at the Fermi level, averaged over about 0.1 eV, is 1.03 per eV per atom. Its spin polarisation is 16%, in favour of the minority spin."]}, "run_times": {"this_calculation": ["RPBE single point, 32 runs (12 atoms): from 5 s (245 k-points, light settings) to 1.7 min (245 k-points, spin-polarised, light settings) on 4 vCPUs, summing to 10 min.", "RPBE single point, 18 runs (spin-polarised): from 7 s (12 atoms, 245 k-points, light settings) to 32 s (24 atoms, 120 k-points, light settings) on 16 vCPUs (AMD EPYC), summing to 5.5 min.", "RPBE relaxation, 3 runs (12 atoms): from 9 s to 13 s (both of those: 320 k-points, 6 steps) on 4 vCPUs (AMD EPYC), summing to 34 s.", "RPBE relaxation, 13 runs (spin-polarised): from 7 s (12 atoms, 320 k-points, 4 steps) to 71 s (12 atoms, 320 k-points, 8 steps) on 16 vCPUs (AMD EPYC), summing to 7.7 min.", "RPBE single point, 20 runs (12 atoms, spin-polarised): from 11 s to 9.9 min (both of those: 245 k-points, light settings) on 4 vCPUs, summing to 48 min.", "RPBE single point, 30 runs (spin-polarised): from 27 s (24 atoms, 120 k-points, light settings) to 3.8 min (24 atoms, 144 k-points, light settings) on 16 vCPUs, summing to 43 min.", "RPBE single point, with its SCF unconverged, 3 runs (12 atoms, 245 k-points, spin-polarised, light settings): 93 s to 6.1 min each on 4 vCPUs (AMD EPYC), summing to 11 min.", "RPBE single point with band energies (12 atoms, 700 k-points, bands at 200 k-points, spin-polarised): 25 s on 16 vCPUs (AMD EPYC).", "Together these used 20 vCPU-hours."]}}